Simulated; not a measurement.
{"property": "hyperfine couplings of a paramagnetic defect, as ESR and ENDOR would see them", "host": "rock-salt MgO", "formula": "MgO", "defect": "Re on a site of Mg", "symbol": "Re_Mg", "charge": 2, "spin_S": "3/2", "method": "Every coupling is calculated by DFT, and not measured, in the plane-wave PAW program VASP 6.6.1 (a patched build), with the tensors as in Szász, Hornos, Marsman and Gali (Phys. Rev. B 88, 075202). Each is under its method's name: the screened hybrid HSE06; DD-PBE0, an unscreened hybrid with a share of 1/ε∞ = 0.333 of exact exchange (with ε∞ from r²SCAN in our DFT code); the meta-GGA r²SCAN; or the GGA PBEsol. With less exact exchange a trapped carrier tends to spread further. The cell has 160 sites, on r²SCAN's lattice from our DFT code, with the Γ point alone, a cutoff of 405 eV and the PAW files Mg_pv, O and Re_pv. The starting structure and the spin came from an earlier search over sites, shapes and spins, in r²SCAN and HSE06 in our DFT code. HSE06 relaxed it at that spin, aiming at forces under 0.05 eV/Å. Each method was then made self-consistent at that one structure and spin, from HSE06's orbitals. The contact term includes VASP's perturbative term for the core's polarisation at O and Re, which VASP finds with a GGA's potential in every method. It leaves out the frozen core's polarisation at Mg. No quadrupole coupling is given for Re, as the field gradient there depends too much on the PAW file or on spin–orbit coupling. No zero-field splitting is given, since this method can't give one for spins on heavier atoms or on separate anions. The calculation is scalar-relativistic, with no spin–orbit coupling, and so has no g shift and no orbital term. It has no vibrations either. Nuclear spins, moments and abundances are from EasySpin's table, after Stone (IAEA INDC(NDS)-0658 and 0650).", "lab_check": "For transition-metal guests' own nuclei, the method missed its check against 28 measured couplings: HSE06's median error in a coupling's size was 39%, with 8 within 30%. DD-PBE0's was 39%, r²SCAN's 51% and PBEsol's 48%. Even the 16 d³ and d⁵ ions of V to Fe, which have little orbital moment, were all too small in size in HSE06, by 30 to 57%. The 5 d⁷ and d⁸ ions of Co, Ni and Cu, whose orbital term is left out, were all too large, by 15 to 216%. For nuclei other than transition-metal guests' own, the method passed its check against 73 measured couplings of 45 centres: HSE06's median error in a coupling's size was 7%, with 65 within 30%. DD-PBE0's was 7%, r²SCAN's 10% and PBEsol's 19%. HSE06's median error in 16 measured quadrupole couplings' sizes was 8%, and 58 of 71 centres had the point group of their source's model. Signs weren't checked, and many of the measured values were read from abstracts or from others' tables. Another 8 measured centres have no finished calculation.", "known_error": "In tests in HSE06 on a few centres, the largest coupling of the atom with the most spin changed by up to 7% in a cell twice as large (5 centres, in SiC, AlN, Si₃N₄ and HfO₂), by up to 3% with a higher cutoff and finer grids (9 centres), and by under 1% when relaxed further (10). In the first two of those tests, weaker couplings changed by up to 11% and 6%. All of those were at the Γ point. For five more centres in smaller cells of InGaZnO₄, In₂O₃ and ZnO, three of them at a mean-value point, the higher cutoff and finer grids changed none by over 4%. In narrower gaps the spin reaches further, and the errors are larger: for Se⁺ in Si, in PBEsol, 512 sites on a mesh changed the nearest Si's coupling by about 20%, and a weaker one by over a factor of two. Each PAW file was tested on a few small radicals or free ions, against all-electron X2C in PySCF in the same functional, with the coupling's operator by our own code. Each isotope below has VASP's error in a for the worst test with s-like spin, and for the worst with pure p or d spin, whose a comes from polarisation alone, where there was such a test. Those errors are percentages of the all-electron HSE06 value, and a positive one lies on the side away from zero. With p or d spin, much of r²SCAN's and PBEsol's difference from HSE06 in a is this error in the core's treatment, so b and the atoms' spins compare the functionals more fairly. The field gradients weren't tested in that way. Quadrupole couplings of B, Zn, Ga, Ge and In may be somewhat off. Searching 47 defects again, with three times the random moves, found a state that was over 0.1 eV lower at 5 of their 154 stable charges (3%), all in oxides.", "definitions": "Couplings are for H = S·A·I, with the state's whole spin S, and include the sign of the isotope's magnetic moment. The isotropic part a is the contact term. The axial part b is half of the dipolar principal value of largest size, so an axial tensor has a + 2b along its axis and a − b across it. At g = 2, 28.0 MHz splits a line by 1 mT. Vzz is the electric field gradient's principal value of largest size, and η is |Vxx − Vyy|/|Vzz|. In the methods other than HSE06, b and Vzz are from the principal values whose axes lie nearest to HSE06's. An atom's spin is the net spin, in electrons, of all the space that is nearer to it than to any other atom, so a vacancy's is shared among its neighbours. The parts by angular momentum are those within its PAW sphere, which misses much of a diffuse orbital and can take in some of a neighbour's. Places are in Å from the defect's middle. They and the axes are in the Cartesian frame of the primitive cell below. A small v is a vacancy.", "notes": ["Spin lies in the d shell of Re. Except in high-spin d⁵ and octahedral d³, the missing orbital term can change its couplings by up to a factor of three, or even their sign.", "No a is given for Re. ", "Re's b may be too large, through its PAW file."], "structure_in_HSE06": {"in_words": "One Re lies on a 6-fold site of Mg, with 6 O at 2.04 Å.", "atoms_as_element_x_y_z_spin": ["Re 0.00 0.00 0.00 2.25", "O 0.00 0.00 -2.04 0.12", "O 2.04 0.00 0.00 0.12", "O -2.04 0.00 0.00 0.12", "O 0.00 2.04 0.00 0.12", "O 0.00 0.00 2.04 0.12", "O 0.00 -2.04 0.00 0.12"]}, "spin_on_all_atoms_by_element": {"HSE06": {"Mg": 0.03, "O": 0.72, "Re": 2.25}, "DD-PBE0": {"Mg": 0.02, "O": 0.69, "Re": 2.28}, "r²SCAN": {"Mg": 0.04, "O": 0.77, "Re": 2.19}, "PBEsol": {"Mg": 0.06, "O": 0.85, "Re": 2.09}}, "isotopes": {"¹⁸⁷Re": {"I": "5/2", "γ/2π_MHz/T": 9.817, "Q_barn": 2.07, "natural_abundance_percent": 62.6, "tests_on_radicals": {"with pure d spin": {"all_electron_a_in_HSE06_MHz": -1908, "VASP's_error_percent": {"HSE06": -3, "r²SCAN": 2, "PBEsol": 18}}}}, "¹⁷O": {"I": "5/2", "γ/2π_MHz/T": -5.774, "Q_barn": -0.0256, "natural_abundance_percent": 0.038, "tests_on_radicals": {"with s-like spin": {"all_electron_a_in_HSE06_MHz": -275, "VASP's_error_percent": {"HSE06": 3, "r²SCAN": 15, "PBEsol": 6}}, "with pure p spin": {"all_electron_a_in_HSE06_MHz": -58.8, "VASP's_error_percent": {"HSE06": 5, "r²SCAN": 69, "PBEsol": 19}}, "VASP's_error_in_b_in_HSE06_percent": 2}}, "²⁵Mg": {"I": "5/2", "γ/2π_MHz/T": -2.608, "Q_barn": 0.199, "natural_abundance_percent": 10.0, "tests_on_radicals": {"with s-like spin": {"all_electron_a_in_HSE06_MHz": -177, "VASP's_error_percent": {"HSE06": 0, "r²SCAN": -6, "PBEsol": 0}}, "VASP's_error_in_b_in_HSE06_percent": 1}}}, "about_the_shells": "No symmetry was imposed on the runs. The approximate point group has those of the crystal's operations that keep the nearby atoms within 0.07 Å (0.2 Å in a flexible network, if its bonds match), and the main spins and their couplings within 15%, in HSE06 or on a mesh if one was run. Spins and tensors are averaged over it, since the supercell and its k-point often have less symmetry than the defect. Where they split like nuclei by more than that, the group found is too low. A shell is the nuclei of one element that lie about as far from the defect's middle and whose principal values match within about 5% of the largest, by symmetry or by chance. Its values are their mean, and its place, neighbours and axis are those of one of them. Only the defect's own atoms, those with the most spin and the most strongly coupled are given, and none that lies nearly as close to the defect's image in the next cell. The values are for one frozen structure, whose spin can be gathered on fewer atoms than ESR finds. A real centre that hops or tunnels between like distortions shows their average, and one on another of the host's sites may differ.", "approximate_point_group": "Oh", "shells": [{"nucleus": "¹⁸⁷Re", "count": 1, "role": "the defect's own and the one with the most spin in HSE06", "place_Å": "0.00 0.00 0.00", "neighbours": "6 O at 2.04 Å", "spin_on_each_atom": {"HSE06": 2.251, "DD-PBE0": 2.284, "r²SCAN": 2.194, "PBEsol": 2.086}, "spin_in_its_sphere_in_HSE06": {"s": 0.023, "p": 0.02, "d": 2.304}, "axial_b_MHz": {"HSE06": 0.0, "DD-PBE0": 0.0, "r²SCAN": 0.0, "PBEsol": 0.0}}, {"nucleus": "¹⁷O", "count": 6, "place_Å": "2.04 0.00 0.00", "from_the_nearest_atom_with_the_most_spin_Å": 2.04, "neighbours": "1 Re at 2.04 Å and 5 Mg at 2.15 to 2.22 Å", "spin_on_each_atom": {"HSE06": 0.116, "DD-PBE0": 0.113, "r²SCAN": 0.123, "PBEsol": 0.134}, "spin_in_its_sphere_in_HSE06": {"s": 0.001, "p": 0.06}, "isotropic_a_MHz": {"HSE06": -1.96, "DD-PBE0": -2.32, "r²SCAN": -5.93, "PBEsol": -0.58}, "core's_part_of_a_in_HSE06_MHz": 3.68, "axial_b_MHz": {"HSE06": 3.29, "DD-PBE0": 3.27, "r²SCAN": 3.03, "PBEsol": 3.27}, "principal_values_in_HSE06_MHz": [-5.25, -5.25, 4.62], "axis_of_b_in_HSE06": "1.00 0.00 0.00", "quadrupole_coupling_eQVzz/h_MHz": {"HSE06": -3.12, "DD-PBE0": -3.16, "r²SCAN": -3.1, "PBEsol": -2.86}, "η_in_HSE06": 0.0}, {"nucleus": "²⁵Mg", "count": 12, "place_Å": "2.15 0.00 -2.15", "from_the_nearest_atom_with_the_most_spin_Å": 3.04, "neighbours": "6 O at 2.05 to 2.15 Å", "spin_on_each_atom": {"HSE06": 0.002, "DD-PBE0": 0.002, "r²SCAN": 0.003, "PBEsol": 0.005}, "spin_in_its_sphere_in_HSE06": {"s": 0.001}, "isotropic_a_MHz": {"HSE06": -0.52, "DD-PBE0": -0.45, "r²SCAN": -0.59, "PBEsol": -0.82}, "axial_b_MHz": {"HSE06": -0.16, "DD-PBE0": -0.15, "r²SCAN": -0.15, "PBEsol": -0.16}, "principal_values_in_HSE06_MHz": [-0.83, -0.37, -0.36], "axis_of_b_in_HSE06": "0.71 0.00 -0.71", "quadrupole_coupling_eQVzz/h_MHz": {"HSE06": -2.17, "DD-PBE0": -2.17, "r²SCAN": -2.21, "PBEsol": -2.12}, "η_in_HSE06": 0.44}], "agreement_between_methods": {"about": "Each is against HSE06. The overlap is 1 − Σ|s − s′|/Σ(|s| + |s′|) over all atoms, and is 1 where their spins are the same. The counts and the mean are over the shells above that have a principal value of 5 MHz or more in HSE06, and the mean is of the changes' sizes, in the principal value whose axis lies nearest to that of HSE06's largest.", "DD-PBE0": {"overlap_of_the_atoms'_spins": 0.99, "shells_with_the_same_sign_of_a": "1 of 1", "mean_change_in_the_largest_principal_value_percent": 6}, "r²SCAN": {"overlap_of_the_atoms'_spins": 0.98, "shells_with_the_same_sign_of_a": "1 of 1", "mean_change_in_the_largest_principal_value_percent": 71}, "PBEsol": {"overlap_of_the_atoms'_spins": 0.94, "shells_with_the_same_sign_of_a": "1 of 1", "mean_change_in_the_largest_principal_value_percent": 27}}, "host_crystal": {"space_group": "Fm-3m", "primitive_cell_Å": ["2.1019 -2.1019 0.0000", "-2.1019 0.0000 -2.1019", "2.1019 2.1019 0.0000"], "supercell_matrix": [[1, 4, 5], [-1, -2, 3], [3, -2, -1]], "nearest_image_Å": 12.6}, "run_times": ["a rough start in PBEsol or PBEsol+U, an HSE06 relaxation, and the couplings in HSE06 and then in the three other methods, in VASP (160 atoms): 11,762 s on 16 vCPUs (Intel Xeon)."]}